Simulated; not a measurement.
{"formula": "BaSrGeO4", "space_group": "P2_1/m", "property": "Bader charges", "method": {"name": "r²SCAN, with Bader's analysis of the density", "program": "our DFT code", "known_error": "In our tests on over 100 crystals, our DFT code's and VASP's mean charges of an element differed by 0.01 e in the median, and by about 0.3 e at most, in perchlorates, where our DFT code's match a calculation with all the electrons."}, "notes": ["A Bader charge is not an oxidation state: in a salt it's usually smaller, and in an alloy it also counts how the atoms share the space.", "Our own script averages the atoms' charges, and gives any maximum of the density on a bond between two like atoms of a non-metal or metalloid to those atoms.", "The remaining notes are on the crystal's structure and ground state.", "The gap in r²SCAN is typically 20 to 30% too narrow, by our tests."], "caution": "The crystal's structure or ground state is in some doubt; see the notes after the results.", "values": {"mean_charges_e": {"Ba": 1.63, "Sr": 1.61, "Ge": 2.33, "O": -1.39}, "mean_basin_volumes_Å3": {"Ba": 25.2, "Sr": 16.9, "Ge": 7.8, "O": 17.2}}, "structure": {"cell": {"a": 5.833, "b": 5.937, "c": 7.264, "beta": 109}, "sites": [["Ba", "2e", 0.203, 0.25, 0.427], ["Sr", "2e", 0.3057, 0.25, 0.9656], ["Ge", "2e", 0.7445, 0.25, 0.8094], ["O", "2e", 0.9167, 0.25, 0.0578], ["O", "2e", 0.9354, 0.25, 0.6645], ["O", "4f", 0.4571, 0.5188, 0.2414]], "relaxed_in": "r²SCAN", "starting_structure": "a calculated one from the Alexandria database"}, "ground_state": {"method": "r²SCAN", "program": "our DFT code", "energy_above_hull_meV_per_atom": 62, "magnetic_order": "none"}, "notes_on_the_results": {"notes": ["The remaining notes are on the crystal's structure and ground state.", "The crystal lies 62 meV per atom above another structure of this formula, one built by analogy with a form of SrPbGeO₄, in space group P2_12_12_1."]}, "run_times": {"this_property": ["Our DFT code, r²SCAN single point with Bader charges (14 atoms, 160 k-points): 26 s on 4 vCPUs (AMD EPYC)."]}}